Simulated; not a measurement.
{"material": "AlN with Zn on 37.5% of the cation sites and Mo on 12.5% of the cation sites, stress-free", "series": ["AlN with 3n Zn on cation sites and n Mo on cation sites, in a cell of 48 formula units, stress-free: the number n changes"], "method": "Plane-wave PAW DFT in our DFT code, with static nuclei, in a neutral periodic cell of 48 formula units, Al24Zn18Mo6N48. Structures were searched with the learned potential PET-MAD, which also proposed the steps, and relaxed on r²SCAN+rVV10's forces at the k-point (¼, ¼, ¼). Values in r²SCAN, PBEsol and LDA are each relaxed again in that functional, on its own lattice, and HSE06's are single points on the r²SCAN+rVV10 structures. Energies, gaps and charges are taken on four k-points that include Γ, after a search for lower electronic states, which also tries spin in the main method, and in the others if the gap is narrow. A gap is between the last filled and the first empty level there, a defect's included. The smooth cutoff is centred at 570 eV, or 510 eV in HSE06. The cell's size and c/a are free, and it keeps its hexagonal or cubic shape. The cations are in one fixed quasi-random arrangement. Coordinations are Hoppe's effective ones, with their weighted bond lengths. The layered structure is the wurtzite's own cell, relaxed with each column's mean buckling held at zero, so it needn't be a minimum. Rock salt and zinc blende have a quasi-random arrangement of their own. Two cells' levels are lined up by the mean electrostatic potential at their N atoms. There is no vibrational, surface or interface energy.", "known_errors": ["The checks against measurements give mean differences, for r²SCAN+rVV10 unless another method is named. Our marks were set beforehand. A value's is in brackets, and changes between compositions or stresses have to be within 50% of their size, with 80% going the right way.", "The lattice constant a, against AlScN and GaScN films: 0.8% off on 13 values (mark 1%); the changes are 31% off; 9 of 9 go the right way. This met our marks.", "The ratio c/a, against AlScN, AlBN, GaScN and ZnMgO films: 0.9% off on 20 values (mark 1.5%); the changes are 33% off; 12 of 12 go the right way. This met our marks.", "The HSE06 gap, against AlScN, AlBN, AlYN and ZnMgO films: 12% off on 13 values (mark 10%); the changes are 39% off; 7 of 8 go the right way. This missed our marks.", "The dopant's share past which rock salt is lower than wurtzite, against where it first appears in films: 33% off on 4 values (mark 25%). This missed our marks. It's 49% against 35 to 40% in AlScN, 37% against 58% in ZnMgO, and 19% against 30% in AlCrN.", "Other dopants weren't checked, nor the effects of vacancies or strain.", "VASP's r²SCAN+rVV10 differs by 1% on 7 energies (of 339 meV per formula unit on average).", "In undoped crystals, on 33 energies (of 350 meV per formula unit on average), the differences from the RPA are 3% for r²SCAN+rVV10, 5% for r²SCAN, 9% for PBEsol, 6% for LDA and 4% for HSE06.", "A doped cell's stress-free phases are searched twice, the second time harder. So a lower form may remain.", "Another quasi-random arrangement of the dopants changed 36 energies between phases by 5% on average, and 27 meV per formula unit at most."], "doubts": ["Some of these results are doubtful; see the notes after them."], "energy_over_the_wurtzite_phase_meV_per_formula_unit": {"layered hexagonal (held flat)": {"r²SCAN+rVV10": 143.6, "r²SCAN": 154.0, "PBEsol": 119.4, "LDA": 113.9, "HSE06": 148.1, "methods_agree_on_the_sign": "yes"}, "rock salt": {"r²SCAN+rVV10": 298.4, "r²SCAN": 345.1, "PBEsol": 247.2, "LDA": 237.8, "HSE06": 312.4, "methods_agree_on_the_sign": "yes"}, "zinc blende": {"r²SCAN+rVV10": -32.0, "r²SCAN": -32.3, "PBEsol": -33.1, "LDA": -33.6, "HSE06": -36.2, "methods_agree_on_the_sign": "yes"}}, "lowest_of_these": {"r²SCAN+rVV10": "zinc blende", "r²SCAN": "zinc blende", "PBEsol": "zinc blende", "LDA": "zinc blende", "HSE06": "zinc blende"}, "changes": {"from": "AlN, stress-free", "the layered hexagonal (held flat) phase's energy over the wurtzite phase's, in meV per formula unit": {"r²SCAN+rVV10": -73.8, "r²SCAN": -73.4, "PBEsol": -65.3, "LDA": -67.3, "HSE06": -67.8, "methods_agree_on_the_sign": "yes"}, "the rock salt phase's energy over the wurtzite phase's, in meV per formula unit": {"r²SCAN+rVV10": -2.5, "r²SCAN": 2.9, "PBEsol": 38.5, "LDA": 43.8, "HSE06": 22.0, "methods_agree_on_the_sign": "no"}, "the zinc blende phase's energy over the wurtzite phase's, in meV per formula unit": {"r²SCAN+rVV10": -79.9, "r²SCAN": -80.6, "PBEsol": -77.6, "LDA": -78.7, "HSE06": -88.5, "methods_agree_on_the_sign": "yes"}, "the wurtzite phase's gap, in eV": {"r²SCAN+rVV10": -4.89, "r²SCAN": -4.9, "PBEsol": -4.11, "LDA": -4.42, "HSE06": -5.63, "methods_agree_on_the_sign": "yes"}}, "phases": {"wurtzite": {"search": "PET-MAD relaxed 59 starts, of which 59 kept this phase, and r²SCAN+rVV10 refined 3.", "r²SCAN+rVV10": {"a_A": 3.201, "c_A": 5.101, "c_over_a": 1.593, "mean_u": 0.3864, "least_and_most_buckling_of_a_column_A": [0.13, 0.72], "volume_per_cation_site_A3": 22.64, "by_element": {"Al": {"coordination": 3.9, "bond_A": 1.885, "bader_charge_e": 2.5}, "Zn": {"coordination": 3.6, "bond_A": 2.008, "bader_charge_e": 1.11}, "Mo": {"coordination": 3.8, "bond_A": 1.873, "bader_charge_e": 2.2}, "N": {"coordination": 3.7, "bond_A": 1.918, "bader_charge_e": -1.94}}, "moment_muB": 1.0}, "r²SCAN": {"a_A": 3.208, "c_A": 5.116}, "PBEsol": {"a_A": 3.203, "c_A": 5.106}, "LDA": {"a_A": 3.173, "c_A": 5.057}, "gap_eV": {"r²SCAN+rVV10": 0.0, "r²SCAN": 0.0, "PBEsol": 0.0, "LDA": 0.0, "HSE06": 0.0}}, "layered hexagonal (held flat)": {"r²SCAN+rVV10": {"a_A": 3.336, "c_A": 4.465, "c_over_a": 1.338, "mean_u": 0.5, "least_and_most_buckling_of_a_column_A": [0.0, 0.0], "volume_per_cation_site_A3": 21.52, "by_element": {"Al": {"coordination": 4.1, "bond_A": 1.922, "bader_charge_e": 2.51}, "Zn": {"coordination": 3.9, "bond_A": 2.03, "bader_charge_e": 1.15}, "Mo": {"coordination": 3.9, "bond_A": 1.92, "bader_charge_e": 2.19}, "N": {"coordination": 3.9, "bond_A": 1.952, "bader_charge_e": -1.96}}, "moment_muB": 2.0}, "r²SCAN": {"a_A": 3.34, "c_A": 4.486}, "PBEsol": {"a_A": 3.34, "c_A": 4.457}, "LDA": {"a_A": 3.312, "c_A": 4.412}, "gap_eV": {"r²SCAN+rVV10": 0.11, "r²SCAN": 0.14, "PBEsol": 0.0, "LDA": 0.0, "HSE06": 0.37}}, "rock salt": {"search": "PET-MAD relaxed 51 starts, of which 51 kept this phase, and r²SCAN+rVV10 refined 2.", "r²SCAN+rVV10": {"a_A": 4.203, "volume_per_cation_site_A3": 18.56, "by_element": {"Al": {"coordination": 5.6, "bond_A": 2.035, "bader_charge_e": 2.53}, "Zn": {"coordination": 5.5, "bond_A": 2.15, "bader_charge_e": 1.2}, "Mo": {"coordination": 4.6, "bond_A": 1.96, "bader_charge_e": 2.32}, "N": {"coordination": 5.3, "bond_A": 2.061, "bader_charge_e": -2.0}}}, "r²SCAN": {"a_A": 4.213}, "PBEsol": {"a_A": 4.203}, "LDA": {"a_A": 4.165}, "gap_eV": {"r²SCAN+rVV10": 0.63, "r²SCAN": 0.7, "PBEsol": 0.46, "LDA": 0.38, "HSE06": 1.32}}, "zinc blende": {"search": "PET-MAD relaxed 51 starts, of which 51 kept this phase, and r²SCAN+rVV10 refined 2.", "r²SCAN+rVV10": {"a_A": 4.494, "volume_per_cation_site_A3": 22.69, "by_element": {"Al": {"coordination": 3.8, "bond_A": 1.885, "bader_charge_e": 2.49}, "Zn": {"coordination": 3.6, "bond_A": 2.005, "bader_charge_e": 1.09}, "Mo": {"coordination": 3.8, "bond_A": 1.863, "bader_charge_e": 2.21}, "N": {"coordination": 3.7, "bond_A": 1.917, "bader_charge_e": -1.93}}}, "r²SCAN": {"a_A": 4.504}, "PBEsol": {"a_A": 4.496}, "LDA": {"a_A": 4.454}, "gap_eV": {"r²SCAN+rVV10": 0.36, "r²SCAN": 0.38, "PBEsol": 0.3, "LDA": 0.26, "HSE06": 0.88}}}, "r²SCAN+rVV10_structure_of_the_wurtzite_phase": {"cell_A": [[9.604, 0.0, 0.0], [0.0, 11.09, 0.0], [0.0, 0.0, 10.203]], "fractional_positions": {"Al": "0.0001 0.0061 0.0072; 0.1587 0.2483 0.0002; 0.9937 0.0026 0.4983; 0.1623 0.2437 0.4979; 0.9929 0.1691 0.7532; 0.1591 0.4199 0.7511; 0.9971 0.6744 0.2591; 0.9896 0.5026 0.5027; 0.9892 0.6633 0.7532; 0.3376 0.1666 0.2573; 0.5115 0.4131 0.2548; 0.5064 0.2478 0.4832; 0.4968 0.9177 0.2547; 0.5135 0.9142 0.7481; 0.8374 0.2545 0.0023; 0.6702 0.0016 0.5000; 0.8334 0.2509 0.5041; 0.6783 0.1616 0.7452; 0.8372 0.4143 0.7503; 0.6810 0.5038 0.0028; 0.8411 0.9113 0.2536; 0.6713 0.5012 0.4915; 0.8314 0.7470 0.4981; 0.6685 0.6746 0.7512", "Zn": "0.9851 0.1609 0.2583; 0.9892 0.5048 0.9953; 0.1501 0.7485 0.0175; 0.1644 0.9210 0.2621; 0.1547 0.7535 0.4801; 0.3307 0.9822 0.0174; 0.5127 0.2451 0.0167; 0.3389 0.9991 0.4792; 0.5154 0.7400 0.0100; 0.3333 0.6891 0.2754; 0.3428 0.4976 0.4834; 0.5145 0.7583 0.4957; 0.3368 0.6777 0.6780; 0.6722 0.1736 0.2562; 0.8192 0.4119 0.2574; 0.8342 0.7392 0.0095; 0.6626 0.6687 0.2541; 0.8250 0.9064 0.7450", "Mo": "0.1623 0.4138 0.2536; 0.1588 0.9166 0.7394; 0.3326 0.1675 0.7476; 0.5005 0.4192 0.7440; 0.3355 0.4950 0.0034; 0.6701 0.0004 0.0007", "N": "0.9921 0.9975 0.1859; 0.1758 0.2555 0.1849; 0.9969 0.1681 0.4589; 0.1513 0.4094 0.4383; 0.9994 0.0071 0.6940; 0.1632 0.2514 0.6918; 0.0012 0.1692 0.9382; 0.1749 0.4086 0.9361; 0.0171 0.5012 0.1971; 0.1582 0.7487 0.2057; 0.9873 0.6576 0.4411; 0.1577 0.9276 0.4708; 0.0010 0.4973 0.6908; 0.1494 0.7575 0.7054; 0.0011 0.6664 0.9301; 0.1563 0.9267 0.9234; 0.3411 0.0096 0.2024; 0.4895 0.2546 0.2027; 0.3321 0.1833 0.4452; 0.5153 0.4103 0.4409; 0.3397 0.0025 0.7079; 0.5055 0.2481 0.6909; 0.3235 0.1765 0.9225; 0.5077 0.4193 0.9299; 0.3330 0.4899 0.1949; 0.4954 0.7616 0.1951; 0.3328 0.6677 0.4713; 0.5155 0.9280 0.4341; 0.3328 0.4855 0.6991; 0.5119 0.7578 0.7024; 0.3274 0.6435 0.9572; 0.5117 0.9261 0.9345; 0.6696 0.9910 0.1819; 0.8353 0.2525 0.1796; 0.6721 0.1671 0.4561; 0.8329 0.4136 0.4580; 0.6608 0.0063 0.6873; 0.8345 0.2511 0.6946; 0.6765 0.1651 0.9337; 0.8253 0.4096 0.9322; 0.6546 0.4962 0.1804; 0.8401 0.7527 0.2012; 0.6766 0.6588 0.4499; 0.8340 0.9175 0.4431; 0.6635 0.4982 0.6911; 0.8335 0.7386 0.6844; 0.6703 0.6544 0.9303; 0.8320 0.9310 0.9453"}}, "notes_on_the_results": {"doubts": ["The search for electronic states lowered the wurtzite phase by 0.10 eV a cell in r²SCAN+rVV10, 0.08 eV a cell in r²SCAN and 0.17 eV a cell in HSE06. The lower energy is used, but the atoms weren't relaxed again in that state.", "In r²SCAN+rVV10 the wurtzite phase has almost no gap, for which these k-points are few.", "The search for electronic states lowered the layered phase by 0.07 eV a cell in r²SCAN+rVV10, 0.09 eV a cell in r²SCAN and 0.36 eV a cell in HSE06. The lower energy is used, but the atoms weren't relaxed again in that state.", "In r²SCAN+rVV10 the layered phase has almost no gap, for which these k-points are few.", "In the r²SCAN+rVV10 relaxation's own k-point and electronic state, the zinc blende phase lies at -35.4 meV per formula unit, and not -32.0."]}, "run_times": ["one phase's search with PET-MAD, and its r²SCAN+rVV10 relaxations in our DFT code, 6 runs (96 atoms): 157 to 495 s each on 8 vCPUs (AMD EPYC, AMD EPYC 9755, Intel Xeon).", "one route's r²SCAN+rVV10 relaxations and elastic bands in our DFT code, with starts and steps from PET-MAD (96 atoms): 5,002 s on 8 vCPUs (AMD EPYC 9755).", "r²SCAN+rVV10 single points in our DFT code, with a search for lower electronic states and Bader charges (96 atoms): 4,435 s on 8 vCPUs (AMD EPYC 9755).", "the phases, bands and saddle relaxed again in r²SCAN, in our DFT code, with steps from PET-MAD (96 atoms): 3,949 s on 8 vCPUs (AMD EPYC 9755).", "r²SCAN single points in our DFT code, with a search for lower electronic states (96 atoms): 5,250 s on 8 vCPUs (AMD EPYC 9755).", "the phases, bands and saddle relaxed again in PBEsol, in our DFT code, with steps from PET-MAD (96 atoms): 5,051 s on 8 vCPUs (AMD EPYC 9755).", "PBEsol single points in our DFT code, with a search for lower electronic states (96 atoms): 1,544 s on 8 vCPUs (AMD EPYC 9755).", "the phases, bands and saddle relaxed again in LDA, in our DFT code, with steps from PET-MAD (96 atoms): 4,742 s on 8 vCPUs (AMD EPYC 9755).", "LDA single points in our DFT code, with a search for lower electronic states (96 atoms): 1,388 s on 8 vCPUs (AMD EPYC 9755).", "HSE06 single points in our DFT code, with a search for lower electronic states (96 atoms): 302 s on one H100."]}